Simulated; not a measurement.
{"formula": "CrH2", "space_group": "I4/mmm", "property": "surface energy and work function", "of": {"face": "(1 0 1)", "termination": "H, with Cr at 0.62 Å beneath it as cut"}, "method": {"name": "r²SCAN on a slab", "program": "dft", "known_error": "In our r²SCAN tests on four faces of Fe and Ni, work functions were 0.25 to 1.0 eV too low, and Fe's mean surface energy matched measurement; other magnets' are untested."}, "notes": ["The slab was started in the crystal's magnetic order, and no other was tried at the face.", "The surface stress is rough: in our test on one face of a metal, it went from 0.8 to 1.9 N/m with the mesh and the thickness.", "The moments are sizes, for each element's outermost atoms, however deep those lie. Each is within a sphere whose radius is about 0.4 of its atom's shortest bond, so a change in that bond at the face changes the value by that alone.", "The cut breaks 24.7 Cr–Cr (3.03 Å) and 24.7 Cr–H (1.87 Å) bonds per nm², for the two new faces together.", "The slab is bare and stoichiometric. A learned potential (PET-OMat) chose its cut and starting positions, from which r²SCAN relaxed it. A reconstruction may have been missed, and no other thickness was tried.", "The remaining notes are on the crystal's structure and ground state.", "r²SCAN can give a metal moments that are too large, or that the real one lacks, and can choose the wrong order."], "caution": "The crystal's structure or ground state is in some doubt; see the notes after the results.", "values": {"surface_energy_J_per_m2": 0.67, "work_function_eV": 4.32, "tensile_surface_stress_averaged_over_directions_N_per_m": 2.6, "outer_atoms_move_out_from_slab_middle_A": {"H": 0.16}, "moment_within_spheres_of_topmost_atoms_μB": {"Cr": 2.63}, "their_moment_within_spheres_in_the_crystal_μB": {"Cr": 2.45}}, "structure": {"cell": {"a": 3.12, "c": 4.142}, "sites": [["Cr", "2a", 0, 0, 0], ["H", "4d", 0, 0.5, 0.25]], "relaxed_in": "r²SCAN", "starting_structure": "a calculated one from the Materials Project", "slab": {"atoms": 30, "thickness_A": 12.5, "surface_cell": {"a": 3.12, "b": 5.19, "gamma": 90.0}}}, "ground_state": {"method": "r²SCAN", "program": "dft", "energy_above_hull_meV_per_atom": 0, "magnetic_order": "antiferromagnetic"}, "notes_on_the_results": {"notes": ["The remaining notes are on the crystal's structure and ground state.", "The crystal's relaxation began in space group Fm-3m with 3 atoms in the primitive cell, and didn't keep that symmetry.", "Against the structure on which the magnetic orders were first compared, the lowest one's relaxation strains the crystal by up to 4.6%."]}, "run_times": {"this_property": ["The learned potential PET-OMat, first guess at the structure, which DFT may not use (6 atoms): 6 s on 4 vCPUs (AMD EPYC).", "The learned potential PET-OMat, screening and relaxations of candidate slabs, 3 runs (at most 96 atoms): from 33 s (1 face) to 1.9 min (12 faces) on 16 vCPUs, summing to 3.1 min.", "r²SCAN relaxation in a fixed cell, 5 runs (spin-polarised, cell with vacuum): from 20 s (30 atoms, 81 k-points, 5 steps) to 49 s (24 atoms, 108 k-points, 5 steps) on 16 vCPUs (Intel Xeon), summing to 2.9 min.", "r²SCAN single point, 9 runs (spin-polarised): from 6 s (12 atoms, 2,646 k-points) to 51 s (48 atoms, 126 k-points, cell with vacuum) on 16 vCPUs, summing to 3.8 min.", "Together these used 2.6 vCPU-hours.", "These runs were for 5 cuts of its faces together."]}}